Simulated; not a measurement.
{"formula": "YbOs2Si2", "space_group": "I4/mmm", "property": "Bader charges", "method": {"name": "r²SCAN, with Bader's analysis of the density", "program": "our DFT code", "known_error": "In our tests on over 100 crystals, our DFT code's and VASP's mean charges of an element differed by 0.01 e in the median, and by about 0.3 e at most, in perchlorates, where our DFT code's match a calculation with all the electrons."}, "notes": ["A Bader charge is not an oxidation state: in a salt it's usually smaller, and in an alloy it also counts how the atoms share the space.", "Our own script averages the atoms' charges, and gives any maximum of the density on a bond between two like atoms of a non-metal or metalloid to those atoms.", "Electrons between the atoms, as in an electride, count as an atom's unless the density has a maximum there.", "The values leave out spin–orbit coupling.", "The remaining notes are on the crystal's structure and ground state.", "r²SCAN binds trivalent Yb too weakly, by about 0.6 eV for each Yb atom beyond its usual error, and divalent YbCl₂ by 0.4, in our tests against measurement. It also puts Yb's filled 4f levels too high, which narrows the gap of a compound of divalent Yb or closes it."], "caution": "The crystal's structure or ground state is in some doubt; see the notes after the results.", "structure": {"cell": {"a": 4.154, "c": 9.635}, "sites": [["Yb", "2a", 0, 0, 0], ["Os", "4d", 0, 0.5, 0.25], ["Si", "4e", 0, 0, 0.3706]], "relaxed_in": "r²SCAN", "starting_structure": "a calculated one from the Materials Project"}, "values": {"mean_charges_e": {"Yb": 1.56, "Os": -1.49, "Si": 0.71}, "mean_basin_volumes_Å3": {"Yb": 14.8, "Os": 21.9, "Si": 12.3}}, "ground_state": {"method": "r²SCAN", "program": "our DFT code", "energy_above_hull_meV_per_atom": 0, "magnetic_order": "antiferromagnetic", "kind_of_order_is_decided_in_this_method": false}, "notes_on_the_results": {"notes": ["The remaining notes are on the crystal's structure and ground state.", "The magnetic order is undecided, since the lowest states are too close to rank with confidence. DFT often gives a metal weak moments that the real one lacks, so this one's may not be real.", "Spin–orbit coupling takes the ground state's density of states at the Fermi level from 1.11 to 1.52 per eV per atom. So large a change may come from a sharp peak, and is then unreliable.", "Spin–orbit coupling takes the ground state's largest spin moment from 0.32 to 0.21 μB."]}, "run_times": {"this_property": ["Our DFT code, r²SCAN single point with Bader charges (10 atoms, 576 k-points, spin-polarised): 2.4 min on 16 vCPUs (AMD EPYC)."]}}